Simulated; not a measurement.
{"defect": "interstitial N", "stack": "monoclinic HfO₂(010) between W(110) electrodes with 5.6 more O per nm²", "series": ["Interstitial N, in a stack of monoclinic HfO₂(010) between W(110) electrodes with 5.6 more O per nm², by its depth", "Interstitials at interface 1, in a stack of monoclinic HfO₂(010) between W(110) electrodes with 5.6 more O per nm², by the element", "Interstitial N at the interface, for monoclinic HfO₂ between electrodes, by the electrode"], "model": "The clean cell has 255 atoms and an area of 107 Å², with sides of 10.6 and 10.2 Å. It repeats the electrode and the oxide with no vacuum, so it's a shorted capacitor with two interfaces, whose outer planes of metal are 21.5 Å apart. The electrode is 5 atomic planes of bcc W(110). It's strained by +1.9% and −1.6% in the plane, to fit the oxide, which has r²SCAN's lattice. The oxide has 6 O atoms beyond its formula for each interface. From interface 1 to 2, its planes of 8 cations have 14, 16, 16, 16, 16, 16, 16 and 14 O atoms before, between and after them. The learned potential PET-MAD annealed its faces from 2200 K, with springs that kept the electrode whole and the layers from mixing. r²SCAN took the lowest of 3 such stacks, tried 28 local disturbances on it (none of the last round lowered it by over 0.06 eV), and relaxed its atoms and period. It is one model, and a real interface has many structures.", "method": "Plane-wave PAW DFT, with waves that fade out about a cutoff of 510 eV and end at 561, a shifted 2×2×1 k-mesh and 0.2 eV of Gaussian smearing, extrapolated to none. The meta-GGA r²SCAN relaxed all the atoms. The screened hybrid HSE06, the meta-GGA LAK and the GGA PBEsol are single points on its structures. Each functional's last run had a search for lower electronic states, and a free spin unless a note says otherwise. A hybrid gives the oxide the widest gap of these, and is the least suited to the metal. The learned potential PET-MAD tried it in 14 voids of this region, and relaxed 29 more starts around the best. r²SCAN relaxed 5 of the resulting forms. Before r²SCAN's lowest form was chosen, another learned potential relaxed 64 distortions of the best so far, and r²SCAN relaxed 2 of the new forms that it gave. The lattice is the clean stack's. Every formation energy includes r²SCAN's step to a 4×4×1 mesh, which is −0.01 eV. The oxide's band edges are its bulk's in the same functional, lined up by the potential at its inner atoms. The cell is neutral, so any charge on the defect comes from the electrodes, whose Fermi level sets it. Every value is for this cell's 9.4 × 10¹³ defects per cm², with no correction to a lone defect. Inside the oxide that density favours smaller charges, lowers a positive defect's levels and raises a negative one's. No value has vibrations or temperature.", "known_errors": "Against 10 measured barriers for electrons, in stacks with stoichiometric interfaces, HSE06 was 1.34 eV off on average (42% of their size), mostly too low. That failed our check, as it did no better between like cases than predicting no change. Against 8 measured barriers for electrons, in stacks with oxidised interfaces, HSE06 was 0.80 eV off on average (25% of their size), mostly too low. That failed our check, as it did no better between like cases than predicting no change. A defect's shift of the barrier had the measured sign in 9 of 9 cases in HSE06, as a median over sites, though 7 of those medians were under 0.1 eV. No formation energy or size of a shift was checked. Where this model's barriers differ from a real gate's, a defect inside the oxide can take another charge there, and its energy differs by about its charge times that. In r²SCAN, doubling the cell's area (at one k-point) lowered the formation energies of charged defects inside the oxide by 0.07 to 0.21 eV in HfO₂ (four cases, averaging 3.5% of their mean size) and by 0.4 to 0.5 eV in SiO₂ (three, 23%). It moved two in amorphous Al₂O₃ by −0.1 and +0.7 eV, the second of which had rebuilt the small cell's glass, and two at an interface by up to 0.06 eV. A harder search, from other random starts, agreed within 0.02 eV in 22 of 23 sampled cases, and lowered one O vacancy in a glass by 1.4 eV (23%). Both used only PET-MAD. Further starts from another learned potential lowered 5 of 50 cases by over 0.1 eV, by a median of 0.4 eV (19%) and up to 4.8, and the method says whether this case had those. No search annealed, so a lower form can still be missed, above all in a glass.", "conventions": "A formation energy exchanges atoms with N₂ molecules. Edges and peaks count from the Fermi level, and the near atoms' places from the defect, with z rising through the oxide from interface 1 to 2. The barrier runs from the Fermi level to the oxide's conduction edge. The bands' shift fades towards a far electrode because the two are shorted. The barrier's shift follows that of the bands back to the nearer interface, and a positive one raises the electrode's effective work function. A peak is one in the density of Kohn–Sham states on the oxide's atoms near the defect, between −5 and +2.8 eV, and isn't a charge transition level. An orbital of both spins that lay wholly on those atoms would count as two states.", "formation_energy_eV": {"HSE06": -1.13, "LAK": -1.12, "r²SCAN": -1.36, "PBEsol": -1.51}, "electron_barrier_of_the_clean_interface_eV": {"HSE06": 1.46, "LAK": 1.19, "r²SCAN": 1.08, "PBEsol": 0.84}, "shift_of_that_barrier_eV": {"HSE06": 0.11, "LAK": 0.1, "r²SCAN": 0.1, "PBEsol": 0.08}, "agreement_of_the_functionals": {"formation_energy": "the same sign in all, with a spread of 0.39 eV, or 30% of its mean size", "shift_of_the_barrier": "the same sign in all, with a spread of 0.03 eV, or 31% of its mean size"}, "relaxed_structure": {"r²SCAN": {"bonds_angstrom": {"N256": {"W70": 1.97, "Hf90": 2.08, "W69": 2.14, "Hf84": 2.26}}, "new_bonds_between_host_atoms_angstrom": {"W71–O78": 2.02}, "broken_bonds_angstrom": {"O78–Hf90": 3.73}, "largest_move_of_a_host_atom_angstrom": {"within 5 Å": 2.18, "beyond": 0.08}, "near_atoms_angstrom": {"N256": [0.0, 0.0, 0.0], "W70": [-0.16, 1.15, -1.59], "Hf90": [-1.31, -0.48, 1.55], "W69": [-0.35, -1.54, -1.44], "Hf84": [1.29, 1.54, 1.03], "O78": [0.01, 2.6, -0.1], "O245": [-1.59, -2.09, 0.19], "O249": [2.66, 0.3, -0.02], "O76": [1.46, -2.23, -0.34], "O96": [0.12, 0.81, 2.62], "O82": [-2.82, 0.23, 0.29], "W65": [2.36, -0.96, -1.73], "W74": [-2.84, 0.36, -1.74], "O106": [-0.24, -1.68, 2.9], "W66": [2.6, 1.7, -1.69], "O94": [2.49, -1.65, 2.1], "O247": [-2.37, 2.96, 0.29]}}}, "other_minima_without_the_electronic_search": {"r²SCAN": [{"eV_higher": 0.05, "bonded_to": "three W and one Hf"}, {"eV_higher": 0.17, "bonded_to": "three W and one Hf"}, {"eV_higher": 0.29, "bonded_to": "two Hf and two W"}]}, "electrons": {"HSE06": {"oxide_edges_nearest_the_defect_in_the_clean_stack_eV": {"valence": -4.23, "conduction": 1.46}, "those_edges_as_the_layer_of_defects_shifts_them_eV": {"valence": -4.13, "conduction": 1.55}, "peaks_that_it_adds_in_that_gap": "none found", "bader_electrons_gained_by_the_electrode": -1.32, "bader_charges": {"N256": -1.58, "W70": 0.73, "Hf90": 2.7, "W69": 0.86, "Hf84": 2.65}, "their_changes_from_the_clean_stack": {"W70": 0.42, "Hf90": -0.04, "W69": 0.23, "Hf84": 0.05}, "spin_on_the_near_atoms_muB": 0.0, "shift_of_the_oxide's_bands_eV_by_distance_from_that_interface": {"4 Å": 0.08, "8 Å": 0.08, "11 Å": 0.05, "14 Å": 0.04, "17 Å": 0.02}}, "LAK": {"oxide_edges_nearest_the_defect_in_the_clean_stack_eV": {"valence": -3.62, "conduction": 1.19}, "those_edges_as_the_layer_of_defects_shifts_them_eV": {"valence": -3.54, "conduction": 1.26}, "peaks_that_it_adds_in_that_gap": "none found", "bader_electrons_gained_by_the_electrode": -1.37, "bader_charges": {"N256": -1.62, "W70": 0.75, "Hf90": 2.72, "W69": 0.87, "Hf84": 2.67}, "their_changes_from_the_clean_stack": {"W70": 0.43, "Hf90": -0.03, "W69": 0.25, "Hf84": 0.06}, "spin_on_the_near_atoms_muB": 0.0, "shift_of_the_oxide's_bands_eV_by_distance_from_that_interface": {"4 Å": 0.07, "8 Å": 0.07, "11 Å": 0.05, "14 Å": 0.03, "17 Å": 0.02}}, "r²SCAN": {"oxide_edges_nearest_the_defect_in_the_clean_stack_eV": {"valence": -3.5, "conduction": 1.08}, "those_edges_as_the_layer_of_defects_shifts_them_eV": {"valence": -3.43, "conduction": 1.16}, "peaks_that_it_adds_in_that_gap": "none found", "bader_electrons_gained_by_the_electrode": -1.29, "bader_charges": {"N256": -1.55, "W70": 0.72, "Hf90": 2.66, "W69": 0.85, "Hf84": 2.61}, "their_changes_from_the_clean_stack": {"W70": 0.42, "Hf90": -0.04, "W69": 0.23, "Hf84": 0.05}, "spin_on_the_near_atoms_muB": 0.0, "shift_of_the_oxide's_bands_eV_by_distance_from_that_interface": {"4 Å": 0.07, "8 Å": 0.07, "11 Å": 0.05, "14 Å": 0.03, "17 Å": 0.01}}, "PBEsol": {"oxide_edges_nearest_the_defect_in_the_clean_stack_eV": {"valence": -3.14, "conduction": 0.84}, "those_edges_as_the_layer_of_defects_shifts_them_eV": {"valence": -3.07, "conduction": 0.9}, "peaks_that_it_adds_in_that_gap": "none found", "bader_electrons_gained_by_the_electrode": -1.2, "bader_charges": {"N256": -1.47, "W70": 0.69, "Hf90": 2.54, "W69": 0.82, "Hf84": 2.49}, "their_changes_from_the_clean_stack": {"W70": 0.4, "Hf90": -0.04, "W69": 0.21, "Hf84": 0.05}, "spin_on_the_near_atoms_muB": 0.0, "shift_of_the_oxide's_bands_eV_by_distance_from_that_interface": {"4 Å": 0.06, "8 Å": 0.06, "11 Å": 0.04, "14 Å": 0.03, "17 Å": 0.01}}}, "run_times": ["survey of an interstitial's places with the learned potential PET-MAD (256 atoms): 138 s on 16 vCPUs (Intel Xeon).", "search of the defect's forms with the learned potential PET-MAD (256 atoms): 256 s on 16 vCPUs (Intel Xeon).", "relaxation with r²SCAN, 8 runs (255 to 256 atoms): 265 to 951 s each on 16 vCPUs (AMD EPYC, Intel Xeon).", "single point with r²SCAN, 4 runs (255 to 256 atoms): 250 to 1,191 s each on 32 vCPUs (AMD EPYC).", "relaxations with a learned potential, and not DFT (256 atoms): 11 s on one shared H100.", "single point with HSE06 (255 atoms): 220 s on one H200.", "single point with HSE06 (256 atoms): 402 s on one H100.", "single point with LAK, 2 runs (255 to 256 atoms): 1,233 to 1,808 s each on 32 vCPUs (AMD EPYC).", "single point with PBEsol, 2 runs (255 to 256 atoms): 559 to 757 s each on 32 vCPUs (AMD EPYC, Intel Xeon)."]}